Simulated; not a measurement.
{"material": "amorphous La₀.₉Sc₀.₁O₁.₅ on GaN", "family": "amorphous insulators on GaN and silicon carbide", "design": {"channel": "GaN", "host": "La", "guest": "Sc", "share": 0.1, "nitrogen": 0}, "what": "band alignment of amorphous La₀.₉Sc₀.₁O₁.₅ on GaN(0001)", "method": "The line-up is the mean of 6 stacks in r²SCAN, and the insulator's edges are the median of 5 vibrating cells in dielectric-dependent PBE0. All were quenched with the learned potential PET-MAD. The channel's edges are HSE06's, with spin–orbit coupling. The code is our DFT code, but for the channel's lattice and spin–orbit shift and the permittivity, which are VASP's. The interfaces are abrupt, with no interlayer. A stack has a gap if r²SCAN gives it over 0.3 eV at its one k-point. The others are averaged in, and the barriers are unsound if they are the majority. VASP is version 6.6.1, in our patched build r9 for the channel, and its unpatched build for the permittivity. Stacks and cells of the glass are tested by their structures, with limits of our own, and those that fail are left out of the means. A stack fails if no chain of bonds leads through its insulator, if it holds a molecule of N₂, or if it partly crystallised. A cell of the glass fails for either of the last two reasons, and also counts as partly crystallised if neighbouring cations' bond-order vectors q₆ overlap by over 0.5 on average. One with a bond between two anions is also run in r²SCAN on 2×2×2 k-points, and fails unless it has a gap of at least 0.5 eV there. Any that fail several tests are counted under only one. The method's own check against measurements was made without these tests. The optical permittivity is from r²SCAN in VASP.", "check_against_measurements": {"summary": "Barriers for holes were compared with 18 photoemission values from three groups, mostly of simple oxides on GaN. A change of insulator within one group's values was 0.63 eV off, against 1.03 eV for predicting no change, but among the metal oxides alone it was hardly better than predicting no change. Barriers for electrons failed the same check (1.6 eV off, no better than no change), and oxynitrides, the interface's own dipole and the other properties are unchecked.", "properties": {"barrier for holes": {"bar": "missed, with an error in a change of 0.63 eV, where 0.5 was allowed and predicting no change gives 1.03", "least_change_taken_as_resolved": "0.65 eV"}}, "failed": {"barrier for electrons": "an error in a change of 1.63 eV, against a bar of 0.50 and 1.60 for predicting no change"}}, "known_limit": "Against 12 measured cases on GaN and SiC, ten of this method's conduction edges were within about 0.8 eV, as often high as low. MgO's was about 3 eV too low, and that of an oxide of Al and Ti 1.5 eV too high. So a change in the barrier for electrons between insulators was no better than predicting none.", "caveats": ["By our own rule, a cell is partly crystallised if its cations' strongest Bragg peak is over half a perfect crystal's. Glassy ones have 0.15 to 0.4 of it, and some lie between.", "The hybrid's gaps of these glasses can miss those of real films by about 2 eV either way. Silica's is 9.9 eV against a measured 8.9 (Afanas'ev and Stesmans, 2000), and MgO's barriers on GaN are 2.3 eV for holes and 0.1 for electrons, against a measured 1.2 and 2.8 (Supardan and colleagues, 2019)."], "percent_of_stacks_with_a_gap": null, "channel_gap_ev": 3.154, "values": {"electron_barrier_ev": null, "hole_barrier_ev": null, "insulator_gap_ev": 4.864, "density_g_cm3": 5.774, "optical_permittivity": 4.139}, "standard_errors_of_sampling": {"electron_barrier_ev": null, "hole_barrier_ev": null, "insulator_gap_ev": 0.112, "density_g_cm3": 0.104, "optical_permittivity": 0.056}, "tests_of_the_structures": {"stacks": {"calculated": 10, "passed": 6, "partly_crystallised": 4}, "cells_of_the_glass": {"calculated": 6, "passed": 5, "partly_crystallised": 1}}, "definitions": "The barrier for holes is the channel's valence edge less the insulator's, and that for electrons is the insulator's conduction edge less the channel's. By our own rule, the glass's valence edge passes over one filled level for every 20 anions, which in oxides usually puts it 0.2 to 0.7 eV under the highest, and with nitrogen can put it further. Its conduction edge passes over up to as many empty levels that are spread over fewer than ten atoms.", "notes_on_the_results": {"why_null": "Values of percent_of_stacks_with_a_gap, electron_barrier_ev and hole_barrier_ev that aren't known to be sound are left out."}, "run_times": ["r²SCAN and HSE06 on the channel's crystal in our DFT code (4 atoms): 11 s on 16 vCPUs (Intel Xeon).", "melt, quench and vibrations of the glass with PET-MAD, 6 runs (95 atoms): 1,626 to 1,825 s each on 4 vCPUs (AMD EPYC).", "r²SCAN relaxation of the glass in our DFT code, 6 runs (95 atoms): 167 to 710 s each on 16 vCPUs (AMD EPYC, Intel Xeon).", "levels of the glass in our DFT code, once with HSE06 and twice with dielectric-dependent PBE0, 6 runs (95 atoms): 281 to 521 s each on 16 vCPUs (AMD EPYC).", "melt and quench of the insulator on the channel with PET-MAD, 10 runs (277 atoms): 758 to 1,198 s each on 16 vCPUs (AMD EPYC, Intel Xeon).", "r²SCAN relaxation of the stack in our DFT code, 10 runs (367 atoms): 525 to 1,935 s each on 16 vCPUs (Intel Xeon)."]}